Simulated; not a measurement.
{"formula": "CsCdAsSe3", "space_group": "P2_1/c", "property": "point defect", "of": {"defect": "Cd on Cs's site"}, "method": {"name": "r²SCAN+rVV10 supercell at one k-point, searched from several starting structures in PBEsol, corrected for its size, and set against HSE06's band edges", "program": "VASP 6.6.1, with our DFT code for the band edges and the permittivity, and pydefect 0.10.1 for the correction"}, "notes": ["Charges from +1 to −1 were calculated, in a supercell of 48 atoms whose images lie 12.5 Å apart. There, at one mean-value k-point, away from Γ, VASP relaxed 13 defect structures with PBEsol, and then, with r²SCAN+rVV10, the best at each charge that the defect held. A relaxation stops, often at its first step in the second functional, once it is predicted to gain under 4 meV more in the first or 8 meV in the second, and that gain is counted. One that runs out of steps may have up to 50 meV left. The size correction (after Kumagai and Oba) uses a static permittivity of 6.5 to 10.5 by axis.", "The remaining notes are on the crystal's structure and ground state.", "The gap in r²SCAN+rVV10 is typically 20 to 30% too narrow, by our tests."], "structure": {"cell": {"a": 10.377, "b": 6.886, "c": 14.674, "beta": 132.18}, "sites": [["Cs", "4e", 0.1169, 0.207, 0.1818], ["Cd", "4e", 0.4818, 0.1714, 0.1425], ["As", "4e", 0.4027, 0.6441, 0.0321], ["Se", "4e", 0.2085, 0.1148, 0.4719], ["Se", "4e", 0.2535, 0.6848, 0.3446], ["Se", "4e", 0.3387, 0.6533, 0.6341]], "relaxed_in": "r²SCAN+rVV10", "starting_structure": "a measured one from the Crystallography Open Database"}, "values": {"host_band_gap_eV": 2.83, "stable_charges": [1, 0, -1], "transition_levels": [{"charges": "+1/0", "above_valence_band_eV": 1.59, "below_conduction_band_eV": 1.24}, {"charges": "0/-1", "above_valence_band_eV": 1.67, "below_conduction_band_eV": 1.16}], "formation_energy_with_fermi_level_at_valence_band_top_eV": {"+1": 0.56, "0": 2.15, "-1": 3.82}, "formation_energy_with_fermi_level_in_mid_gap_eV": 1.97, "growth_for_these_energies": {"favours_the_defect": "most", "chemical_potentials_from_elements_at_0_K_eV": {"Cd": -1.16, "Cs": -2.51}, "in_equilibrium_with": ["solid CdSe from the Materials Project", "solid CsAs₂Se₃ from the Materials Project"]}, "opposite_growth": {"chemical_potentials_from_elements_at_0_K_eV": {"Cd": -1.26, "Cs": -2.38}, "in_equilibrium_with": ["solid CsAsSe₂ from the Materials Project", "solid Cs₃AsSe₄ from the Materials Project"], "adds_to_formation_energy_eV": 0.22}, "unpaired_electrons": {"+1": 0, "0": 1, "-1": 0}, "capture_of_a_carrier": {"charge_before": 0, "captures": "hole", "zero_phonon_line_eV": 1.59, "relaxation_energy_eV": 0.62, "mean_phonon_energy_meV": 10, "huang_rhys_factor": 59.0, "classical_barrier_to_nonradiative_capture_eV": 0.39, "emission_peak_if_radiative_eV": 0.98, "emission_width_at_300_K_eV": 0.42}}, "ground_state": {"method": "r²SCAN+rVV10", "program": "our DFT code", "energy_above_hull_meV_per_atom": 0, "magnetic_order": "none"}, "notes_on_the_results": {"notes": ["Aligned by the mean electrostatic potential, HSE06's valence-band top lies 0.26 eV below r²SCAN+rVV10's, and its conduction-band bottom 0.25 eV above r²SCAN+rVV10's, whose gap is 2.32 eV with the supercell's settings. Unless it is said below, a deep level stays put while those edges move, so its depth changes by that edge's shift.", "At a charge of +1, it has 4 Se at 2.62 to 3.63 Å and 1 As at 4.13 Å, where Cs had 8 Se at 3.60 to 4.01 Å, 2 As at 3.82 to 4.15 Å and 1 Cd at 4.20 Å (of which 1 Cd is now 5.95 Å away, 1 As is now 4.05 Å away and 4 Se are now 4.59 to 5.74 Å away), and lies 2.2 Å off the site. At a charge of 0, with one unpaired electron and 46% of the atoms' spin on one Cd, it has 5 Se at 2.78 to 4.15 Å and 2 As at 3.61 to 4.18 Å, where Cs had 8 Se at 3.60 to 4.01 Å, 2 As at 3.82 to 4.15 Å and 1 Cd at 4.20 Å (of which 1 Cd is now 5.14 Å away and 3 Se are now 4.67 to 5.07 Å away), and lies 1.4 Å off the site. At a charge of −1, it has 4 Se at 3.05 to 3.79 Å, 1 As at 3.33 Å and 1 Cd at 3.92 Å, where Cs had 8 Se at 3.60 to 4.01 Å, 2 As at 3.82 to 4.15 Å and 1 Cd at 4.20 Å (of which 1 As is now 4.74 Å away and 4 Se are now 4.23 to 4.62 Å away), and lies 0.9 Å off the site.", "At a charge of 0 the defect can capture a hole from the valence-band top, which frees 1.59 eV. The atoms then move, by 11.4 amu^½ Å in mass-weighted distance, and give 0.62 eV to phonons, so the emission peaks at 0.98 eV. Of that relaxation, 0.10 eV is the correction for the cell's size, mostly for the ions' polarisation beyond it. The motion and its forces are only those within the cell. By the forces that set off that motion, the phonons' mean energy is 10 meV, and so the Huang–Rhys factor is 59. That makes the band 0.19 eV wide at half its height in the cold, and 0.42 eV at 300 K. The two states' parabolas cross 0.39 eV up, which is the classical barrier to capture without light. Any error in HSE06's gap passes into these energies. Stiff modes rule the phonons' mean energy, so the Huang–Rhys factor is a lower bound. In our tests in GaN, this method's emission peaks were 0.15 to 0.9 eV too low.", "The charge 0 is stable by only 0.04 eV, which is within this method's error, so it may not be stable at all. At a charge of +1 it has moved so far that it is really an interstitial beside a vacancy. Only the nearest neighbours are listed, so longer bonds may be left out. HSE06 often makes so wide a gap too narrow, by a few tenths of an eV or, in the widest, by over 2 eV, so levels may lie further from one edge or both than is given, and one just inside the true gap may be missed. The edges' error also passes into the formation energies of charged states, and of those with a shallow or localised carrier."], "on_the_method": {"known_error": "This sort of defect wasn't checked systematically, but donors' levels deeper than 0.1 eV were 0.4 eV from measured ones on average, and anion vacancies' 0.6 eV; formation energies were 0.5 eV off for Schottky and Frenkel pairs, nearly all in halides, and a like calculation of neutral oxygen vacancies was 0.8 eV off."}}, "run_times": {"this_property": ["Our DFT code, r²SCAN single point (24 atoms, 18 k-points): 27 s on 4 vCPUs (AMD EPYC).", "Our DFT code, r²SCAN single point (24 atoms, 54 k-points): 19 s on 16 vCPUs (AMD EPYC).", "Our DFT code, r²SCAN single point with band energies, 4 runs (24 atoms): from 15 s (45 k-points, bands at 4 k-points) to 35 s (18 k-points, bands at 58 k-points) on 16 vCPUs, summing to 1.7 min.", "Our DFT code, HSE06 single point with band energies (24 atoms, 18 k-points, bands at 3 k-points): 6.3 min on 32 vCPUs (Intel Xeon).", "Our DFT code, r²SCAN DFPT Γ-point phonons, permittivity and Born charges with their ground state (24 atoms, 24 k-points, further k-points of its own for the field's response): 8.0 min on 16 vCPUs (Intel Xeon).", "pydefect, finite-size charge corrections, 14 runs: 2 to 3 s each on 4 vCPUs (AMD EPYC), summing to 29 s.", "Its runs, timed or not, include those on the perfect crystal, and any on an element, but not those behind its hull of competing phases."]}}